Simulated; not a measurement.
{"material": "InP/Cd₀.₈₇₅Mg₀.₁₂₅S₀.₈₁₂₅Se₀.₁₈₇₅ on InP(110)", "family": "junctions between semiconductors of different families", "design": {"substrate": "InP", "face": "110", "first": "InP", "second": "Cd0.875Mg0.125S0.8125Se0.1875"}, "junction": "InP/Cd₀.₈₇₅Mg₀.₁₂₅S₀.₈₁₂₅Se₀.₁₈₇₅ on InP(110)", "substrate": "InP", "face": "110", "method": "VASP. Each layer is strained to the substrate's lattice and relaxed in r²SCAN+rVV10. Its band edges are HSE06's, plus the shift that spin–orbit coupling gives the valence edge in r²SCAN. A superlattice of the two, relaxed in r²SCAN, lines them up. An alloy's conduction edge is the centre of its lowest unfolded valley. Its valence edge comes from the centre of its cell's three top levels, split again by the standard three-band formula, with its parents' calculated splitting under this strain and the cell's own strength of spin–orbit coupling.", "check_against_measurements": {"summary": "Against 14 measured junctions between families, the barrier for holes missed by 0.38 eV on average and by up to 0.75. Ten have germanium or its tin alloy as one side, six of them from one laboratory, and all ten steps came out too large in size. Only two join a III–V to a II–VI, and both came out about 0.2 eV too small. The other two, with silicon and copper chloride, came out 0.6 eV too small, and silicon-rich layers were left out of these rules after that was seen. Ten were measured on (001), where the offset depends on the interface's make-up, and all were calculated on (110). Barriers for electrons missed by 0.34 on average, their changes were no better than predicting none, and the gaps weren't scored.", "properties": {"barrier for holes": {"bar": "missed, with values 0.38 eV off on average against a bar of 0.34, though its error in a change is 0.17 where predicting no change has 0.49", "least_change_taken_as_resolved": "0.65 eV"}}, "failed": {"barrier for electrons": "an error in a change of 0.34 eV, against a bar of 0.17 and 0.33 for predicting no change"}}, "limits": "The atoms are at rest and the interfaces abrupt. Each layer is taken as coherent and uniform, whether or not it could be grown so. This method's gaps are mostly too small, by up to about 0.3 eV in cubic III–V compounds, 0.5 in cubic II–VI ones and 0.9 in ZnO, so it can close a narrow gap that is really open. Real interfaces between families mix and dope each other, which is left out. Against the centre of the top levels in cells of 256 atoms, in r²SCAN without spin–orbit coupling, an alloy's valence edge was mostly within 0.04 eV, but up to 0.12 too low in alloys of very unlike anions, whose highest, partly localised level lay up to 0.18 above it. The small cell also mixes the valleys, so the conduction edge can lie 0.3 eV above the cell's lowest level, and is then uncertain by about 0.1.", "definition": "A barrier is the step in energy that a carrier meets in passing from the first layer into the second, as the mean of the superlattice's two interfaces. For electrons it is the second layer's conduction edge less the first's, and for holes the first layer's valence edge less the second's.", "barriers_eV": {"HSE06": {"electrons": -0.123, "holes": 0.917}, "HSE06 with spin–orbit coupling": {"electrons": -0.123, "holes": 0.901}}, "alignment_as_calculated": "of type II, with electrons in the second layer and holes in the first, whose edges lie 1.26 eV apart, though its smaller barrier is near enough to zero for the method's error to change the type", "first_layer": {"material": "InP", "cell": "four atoms", "unstrained_a_by_Vegards_law_A": 5.885, "mean_strain_in_plane_percent": 0.0, "strain_along_growth_axis_percent": -0.0, "mean_tensile_stress_in_plane_GPa": -0.0, "mean_bond_lengths_A": {"In–P": 2.548}, "band_gap_eV": {"HSE06": 1.411, "HSE06 with spin–orbit coupling": 1.384}, "HSE06_valleys_above_conduction_edge_eV": {"Γ": [0.0], "L": [0.81, 0.81, 0.81, 0.81], "X": [0.97, 0.97, 0.97], "Δ": [1.04, 1.04, 1.04]}, "r2SCAN_splitting_of_top_two_valence_bands_eV": 0.0, "structure_before_relaxing": {"cell_A": [[4.161, 0.0, 0.0], [0.0, 5.885, 0.0], [0.0, 0.0, 4.161]], "symbols": ["In", "P", "In", "P"], "positions_A": [[0.0, 0.0, 1.04], [0.0, 1.471, 3.121], [2.081, 2.942, 3.121], [2.081, 4.414, 1.04]]}, "structure_after_relaxing": {"cell_A": [[4.161, 0.0, 0.0], [0.0, 5.885, 0.0], [0.0, 0.0, 4.161]], "symbols": ["In", "P", "In", "P"], "positions_A": [[0.0, 0.0, 1.04], [0.0, 1.471, 3.121], [2.081, 2.942, 3.121], [2.081, 4.414, 1.04]]}}, "second_layer": {"material": "Cd0.875Mg0.125S0.8125Se0.1875", "cell": "one special quasirandom structure of 32 atoms", "unstrained_a_by_Vegards_law_A": 5.884, "mean_strain_in_plane_percent": 0.02, "strain_along_growth_axis_percent": -0.07, "mean_tensile_stress_in_plane_GPa": 0.0, "mean_bond_lengths_A": {"Cd–S": 2.542, "Cd–Se": 2.631, "Mg–S": 2.458, "Mg–Se": 2.551}, "band_gap_eV": {"HSE06": 2.205, "HSE06 with spin–orbit coupling": 2.162}, "HSE06_valleys_above_conduction_edge_eV": {"Γ": [0.0], "L": [1.85, 1.87, 1.88, 1.86], "X": [2.17, 2.15, 2.14], "Δ": [2.27, 2.27, 2.26]}, "splitting_of_top_two_valence_bands_from_its_parents_under_this_strain_eV": 0.001, "small_cells_own_highest_level_above_the_valence_edge_eV": 0.014, "structure_before_relaxing": {"cell_A": [[8.323, 0.0, 0.0], [0.0, 11.77, 0.0], [0.0, 0.0, 8.32]], "symbols": ["Cd", "S", "Cd", "S", "Cd", "Se", "Cd", "S", "Cd", "S", "Cd", "S", "Cd", "Se", "Cd", "S", "Cd", "S", "Cd", "S", "Mg", "S", "Mg", "Se", "Cd", "S", "Cd", "S", "Cd", "S", "Cd", "S"], "positions_A": [[0.0, 0.0, 1.04], [0.0, 1.471, 3.12], [2.081, 2.942, 3.12], [2.081, 4.414, 1.04], [0.0, 0.0, 5.2], [0.0, 1.471, 7.28], [2.081, 2.942, 7.28], [2.081, 4.414, 5.2], [0.0, 5.885, 1.04], [0.0, 7.356, 3.12], [2.081, 8.828, 3.12], [2.081, 10.299, 1.04], [0.0, 5.885, 5.2], [0.0, 7.356, 7.28], [2.081, 8.828, 7.28], [2.081, 10.299, 5.2], [4.161, 0.0, 1.04], [4.161, 1.471, 3.12], [6.242, 2.942, 3.12], [6.242, 4.414, 1.04], [4.161, 0.0, 5.2], [4.161, 1.471, 7.28], [6.242, 2.942, 7.28], [6.242, 4.414, 5.2], [4.161, 5.885, 1.04], [4.161, 7.356, 3.12], [6.242, 8.828, 3.12], [6.242, 10.299, 1.04], [4.161, 5.885, 5.2], [4.161, 7.356, 7.28], [6.242, 8.828, 7.28], [6.242, 10.299, 5.2]]}, "structure_after_relaxing": {"cell_A": [[8.323, 0.0, 0.0], [0.0, 11.77, 0.0], [0.0, 0.0, 8.315]], "symbols": ["Cd", "S", "Cd", "S", "Cd", "Se", "Cd", "S", "Cd", "S", "Cd", "S", "Cd", "Se", "Cd", "S", "Cd", "S", "Cd", "S", "Mg", "S", "Mg", "Se", "Cd", "S", "Cd", "S", "Cd", "S", "Cd", "S"], "positions_A": [[0.001, -0.056, 1.08], [0.012, 1.453, 3.114], [2.102, 2.904, 3.122], [2.105, 4.394, 1.061], [-0.008, -0.053, 5.159], [-0.041, 1.505, 7.283], [2.156, 2.961, 7.273], [2.105, 4.4, 5.176], [-0.011, 5.813, 1.091], [0.005, 7.381, 3.104], [2.092, 8.846, 3.128], [2.108, 10.315, 1.057], [0.048, 5.873, 5.141], [0.006, 7.387, 7.287], [2.143, 8.915, 7.264], [2.158, 10.368, 5.178], [4.165, 0.03, 1.031], [4.149, 1.4, 3.169], [6.221, 2.863, 3.068], [6.213, 4.358, 1.008], [4.164, 0.027, 5.199], [4.215, 1.451, 7.223], [6.166, 2.935, 7.336], [6.221, 4.366, 5.228], [4.168, 5.884, 1.044], [4.155, 7.366, 3.104], [6.229, 8.828, 3.134], [6.219, 10.3, 1.061], [4.117, 5.941, 5.193], [4.152, 7.369, 7.29], [6.177, 8.899, 7.259], [6.159, 10.355, 5.175]]}}, "superlattice_before_relaxing": {"cell_A": [[8.323, 0.0, 0.0], [0.0, 11.77, 0.0], [0.0, 0.0, 33.276]], "symbols": ["In", "P", "In", "P", "In", "P", "In", "P", "In", "P", "In", "P", "In", "P", "In", "P", "In", "P", "In", "P", "In", "P", "In", "P", "In", "P", "In", "P", "In", "P", "In", "P", "In", "P", "In", "P", "In", "P", "In", "P", "In", "P", "In", "P", "In", "P", "In", "P", "In", "P", "In", "P", "In", "P", "In", "P", "In", "P", "In", "P", "In", "P", "In", "P", "Cd", "S", "Cd", "S", "Cd", "Se", "Cd", "S", "Cd", "S", "Cd", "S", "Cd", "Se", "Cd", "S", "Cd", "S", "Cd", "S", "Mg", "S", "Mg", "Se", "Cd", "S", "Cd", "S", "Cd", "S", "Cd", "S", "Cd", "S", "Cd", "S", "Cd", "Se", "Cd", "S", "Cd", "S", "Cd", "S", "Cd", "Se", "Cd", "S", "Cd", "S", "Cd", "S", "Mg", "S", "Mg", "Se", "Cd", "S", "Cd", "S", "Cd", "S", "Cd", "S"], "positions_A": [[0.0, 0.0, 1.04], [0.0, 1.471, 3.121], [2.081, 2.942, 3.121], [2.081, 4.414, 1.04], [0.0, 0.0, 5.202], [0.0, 1.471, 7.282], [2.081, 2.942, 7.282], [2.081, 4.414, 5.202], [0.0, 0.0, 9.363], [0.0, 1.471, 11.444], [2.081, 2.942, 11.444], [2.081, 4.414, 9.363], [0.0, 0.0, 13.524], [0.0, 1.471, 15.605], [2.081, 2.942, 15.605], [2.081, 4.414, 13.524], [0.0, 5.885, 1.04], [0.0, 7.356, 3.121], [2.081, 8.828, 3.121], [2.081, 10.299, 1.04], [0.0, 5.885, 5.202], [0.0, 7.356, 7.282], [2.081, 8.828, 7.282], [2.081, 10.299, 5.202], [0.0, 5.885, 9.363], [0.0, 7.356, 11.444], [2.081, 8.828, 11.444], [2.081, 10.299, 9.363], [0.0, 5.885, 13.524], [0.0, 7.356, 15.605], [2.081, 8.828, 15.605], [2.081, 10.299, 13.524], [4.161, 0.0, 1.04], [4.161, 1.471, 3.121], [6.242, 2.942, 3.121], [6.242, 4.414, 1.04], [4.161, 0.0, 5.202], [4.161, 1.471, 7.282], [6.242, 2.942, 7.282], [6.242, 4.414, 5.202], [4.161, 0.0, 9.363], [4.161, 1.471, 11.444], [6.242, 2.942, 11.444], [6.242, 4.414, 9.363], [4.161, 0.0, 13.524], [4.161, 1.471, 15.605], [6.242, 2.942, 15.605], [6.242, 4.414, 13.524], [4.161, 5.885, 1.04], [4.161, 7.356, 3.121], [6.242, 8.828, 3.121], [6.242, 10.299, 1.04], [4.161, 5.885, 5.202], [4.161, 7.356, 7.282], [6.242, 8.828, 7.282], [6.242, 10.299, 5.202], [4.161, 5.885, 9.363], [4.161, 7.356, 11.444], [6.242, 8.828, 11.444], [6.242, 10.299, 9.363], [4.161, 5.885, 13.524], [4.161, 7.356, 15.605], [6.242, 8.828, 15.605], [6.242, 10.299, 13.524], [0.001, 11.714, 17.726], [0.012, 1.453, 19.759], [2.102, 2.904, 19.767], [2.105, 4.394, 17.706], [8.315, 11.717, 21.804], [8.281, 1.505, 23.929], [2.156, 2.961, 23.918], [2.105, 4.4, 21.822], [8.312, 5.813, 17.737], [0.005, 7.381, 19.749], [2.092, 8.846, 19.773], [2.108, 10.315, 17.702], [0.048, 5.873, 21.787], [0.006, 7.387, 23.933], [2.143, 8.915, 23.91], [2.158, 10.368, 21.823], [4.165, 0.03, 17.677], [4.149, 1.4, 19.814], [6.221, 2.863, 19.713], [6.213, 4.358, 17.653], [4.164, 0.027, 21.845], [4.215, 1.451, 23.868], [6.166, 2.935, 23.981], [6.221, 4.366, 21.873], [4.168, 5.884, 17.689], [4.155, 7.366, 19.75], [6.229, 8.828, 19.78], [6.219, 10.3, 17.706], [4.117, 5.941, 21.839], [4.152, 7.369, 23.935], [6.177, 8.899, 23.904], [6.159, 10.355, 21.82], [0.001, 11.714, 26.041], [0.012, 1.453, 28.074], [2.102, 2.904, 28.082], [2.105, 4.394, 26.021], [8.315, 11.717, 30.119], [8.281, 1.505, 32.244], [2.156, 2.961, 32.233], [2.105, 4.4, 30.137], [8.312, 5.813, 26.052], [0.005, 7.381, 28.064], [2.092, 8.846, 28.088], [2.108, 10.315, 26.017], [0.048, 5.873, 30.102], [0.006, 7.387, 32.248], [2.143, 8.915, 32.225], [2.158, 10.368, 30.138], [4.165, 0.03, 25.992], [4.149, 1.4, 28.129], [6.221, 2.863, 28.028], [6.213, 4.358, 25.968], [4.164, 0.027, 30.16], [4.215, 1.451, 32.184], [6.166, 2.935, 32.296], [6.221, 4.366, 30.188], [4.168, 5.884, 26.004], [4.155, 7.366, 28.065], [6.229, 8.828, 28.095], [6.219, 10.3, 26.021], [4.117, 5.941, 30.154], [4.152, 7.369, 32.251], [6.177, 8.899, 32.22], [6.159, 10.355, 30.135]]}, "superlattice_after_relaxing": {"cell_A": [[8.323, 0.0, 0.0], [0.0, 11.77, 0.0], [0.0, 0.0, 33.276]], "symbols": ["In", "P", "In", "P", "In", "P", "In", "P", "In", "P", "In", "P", "In", "P", "In", "P", "In", "P", "In", "P", "In", "P", "In", "P", "In", "P", "In", "P", "In", "P", "In", "P", "In", "P", "In", "P", "In", "P", "In", "P", "In", "P", "In", "P", "In", "P", "In", "P", "In", "P", "In", "P", "In", "P", "In", "P", "In", "P", "In", "P", "In", "P", "In", "P", "Cd", "S", "Cd", "S", "Cd", "Se", "Cd", "S", "Cd", "S", "Cd", "S", "Cd", "Se", "Cd", "S", "Cd", "S", "Cd", "S", "Mg", "S", "Mg", "Se", "Cd", "S", "Cd", "S", "Cd", "S", "Cd", "S", "Cd", "S", "Cd", "S", "Cd", "Se", "Cd", "S", "Cd", "S", "Cd", "S", "Cd", "Se", "Cd", "S", "Cd", "S", "Cd", "S", "Mg", "S", "Mg", "Se", "Cd", "S", "Cd", "S", "Cd", "S", "Cd", "S"], "positions_A": [[-0.001, 0.005, 1.173], [-0.003, 1.588, 3.153], [2.083, 3.052, 3.134], [2.1, 4.478, 1.038], [0.002, 0.097, 5.22], [0.001, 1.568, 7.296], [2.082, 3.038, 7.298], [2.079, 4.512, 5.222], [-0.0, 0.094, 9.371], [0.0, 1.567, 11.444], [2.082, 3.037, 11.458], [2.082, 4.509, 9.378], [-0.0, 0.103, 13.526], [-0.001, 1.536, 15.614], [2.082, 2.962, 15.552], [2.081, 4.514, 13.54], [-0.022, 5.853, 1.125], [-0.003, 7.441, 3.118], [2.082, 8.915, 3.127], [2.096, 10.382, 1.06], [0.001, 5.988, 5.214], [0.0, 7.456, 7.294], [2.081, 8.925, 7.297], [2.078, 10.387, 5.213], [-0.0, 5.978, 9.369], [-0.0, 7.452, 11.446], [2.081, 8.924, 11.456], [2.081, 10.396, 9.377], [-0.0, 5.987, 13.528], [-0.001, 7.405, 15.627], [2.081, 8.832, 15.543], [2.08, 10.398, 13.541], [4.167, 0.048, 1.13], [4.166, 1.59, 3.139], [6.241, 3.07, 3.12], [6.224, 4.42, 0.975], [4.161, 0.088, 5.206], [4.161, 1.564, 7.286], [6.241, 3.036, 7.292], [6.245, 4.514, 5.218], [4.161, 0.097, 9.37], [4.161, 1.564, 11.452], [6.24, 3.036, 11.453], [6.241, 4.508, 9.373], [4.161, 0.103, 13.542], [4.162, 1.53, 15.64], [6.24, 2.964, 15.544], [6.241, 4.515, 13.533], [4.185, 5.906, 1.117], [4.166, 7.451, 3.13], [6.242, 8.921, 3.136], [6.23, 10.369, 1.057], [4.161, 5.978, 5.214], [4.161, 7.454, 7.29], [6.242, 8.924, 7.3], [6.245, 10.391, 5.219], [4.161, 5.98, 9.368], [4.161, 7.452, 11.446], [6.241, 8.924, 11.458], [6.241, 10.396, 9.379], [4.161, 5.987, 13.529], [4.162, 7.405, 15.628], [6.241, 8.837, 15.548], [6.242, 10.399, 13.543], [0.002, 11.74, 17.584], [0.013, 1.341, 19.73], [2.1, 2.793, 19.747], [2.08, 4.334, 17.698], [8.315, 11.627, 21.788], [8.277, 1.412, 23.916], [2.152, 2.87, 23.894], [2.107, 4.303, 21.793], [8.323, 5.869, 17.629], [0.008, 7.297, 19.756], [2.091, 8.758, 19.768], [2.08, 10.224, 17.669], [0.043, 5.767, 21.775], [0.006, 7.291, 23.918], [2.141, 8.822, 23.892], [2.162, 10.285, 21.811], [4.16, -0.024, 17.63], [4.149, 1.288, 19.822], [6.224, 2.749, 19.703], [6.241, 4.335, 17.691], [4.168, -0.066, 21.852], [4.211, 1.353, 23.869], [6.158, 2.828, 23.971], [6.218, 4.258, 21.863], [4.159, 5.863, 17.627], [4.152, 7.278, 19.756], [6.231, 8.734, 19.769], [6.242, 10.223, 17.68], [4.122, 5.846, 21.838], [4.153, 7.278, 23.933], [6.179, 8.808, 23.887], [6.157, 10.267, 21.803], [0.002, 11.626, 26.032], [0.012, 1.356, 28.077], [2.102, 2.806, 28.06], [2.105, 4.299, 26.002], [8.32, 11.604, 30.114], [8.296, 1.44, 32.23], [2.163, 2.975, 32.294], [2.109, 4.3, 30.114], [8.311, 5.719, 26.038], [0.003, 7.279, 28.061], [2.092, 8.744, 28.07], [2.107, 10.221, 26.004], [0.05, 5.764, 30.096], [0.006, 7.346, 32.211], [2.148, 8.92, 32.292], [2.164, 10.265, 30.117], [4.165, -0.065, 25.994], [4.151, 1.304, 28.136], [6.222, 2.768, 28.006], [6.212, 4.259, 25.947], [4.16, -0.08, 30.152], [4.192, 1.36, 32.19], [6.151, 2.847, 32.279], [6.218, 4.266, 30.17], [4.168, 5.792, 26.001], [4.158, 7.266, 28.07], [6.231, 8.733, 28.079], [6.221, 10.207, 26.008], [4.116, 5.846, 30.164], [4.153, 7.313, 32.256], [6.173, 8.907, 32.281], [6.155, 10.263, 30.114]]}, "run_times": ["r²SCAN+rVV10 relaxation of a strained layer in VASP, 2 runs (4 to 32 atoms): 53 to 1,887 s each on 16 vCPUs (AMD EPYC, Intel Xeon).", "r²SCAN and HSE06 levels of a strained layer in VASP, 2 runs (4 to 32 atoms): 90 to 1,369 s each on 16 vCPUs (AMD EPYC, Intel Xeon).", "r²SCAN levels of a strained layer, without and with spin–orbit coupling, in VASP, 2 runs (4 to 32 atoms): 52 to 817 s each on 16 vCPUs (AMD EPYC, Intel Xeon).", "r²SCAN relaxation of the superlattice in VASP (128 atoms): 3,169 s on 60 vCPUs (AMD EPYC)."]}